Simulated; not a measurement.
{"formula": "P", "space_group": "Cmce", "property": "lattice thermal conductivity", "of": {"temperature_K": 300}, "method": {"name": "the phonons' Boltzmann equation with three-phonon, four-phonon and isotope scattering but none by electrons, and wave-like tunnelling between branches, on forces from r²SCAN+rVV10", "program": "The DFT code, phono3py 4.13 and FourPhonon 1.3, with our own scripts for the force constants", "known_error": "In our test of r²SCAN+rVV10 near 300 K on 14 crystals of layers or chains, and none of molecules, it was typically a factor of 1.4 from the measured value, and mostly too high. None of those was a metal or a magnet, or held hydrogen."}, "notes": ["The conductivity is a mean over directions, for the perfect lattice as it is at 0 K, whether or not that survives to this temperature.", "The force constants were fitted to the forces in 128 randomly displaced supercells.", "Across weak bonds the value is the least sure: in three layered crystals, other random supercells moved it by 11 to 24%, and the ratio of the best direction to the worst by up to 37%.", "The strongest bonds set the cubic forces' share, which says little of a loosely held atom.", "The carriers' medians are weighted by the heat that each mode carries, and that of the free path needn't be the product of the other two. These medians follow whichever modes still carry the heat, so more scattering can raise them.", "The carriers' speed along a direction is only its part that way, and the figures that name no direction are of the mean.", "Branches are counted from the lowest at each wavevector.", "The phonons' mesh has 3,990 wavevectors, and a listed mode's share of the heat is that of all its equivalent wavevectors together. The modes nearest Γ also stand for the longer waves that the mesh misses, so their shares, and those of the lowest frequencies, depend on the mesh.", "The grains' walls are taken to scatter every phonon.", "The heat capacity and the diffusivity too are the vibrations' alone.", "The supercells' electrons are smeared by 0.2 eV, which weakens any anomaly that comes from the Fermi surface.", "Wavevectors q are in the reciprocal axes of the conventional cell."], "caution": "Some of these results are doubtful; see the notes after them.", "values": {"conductivity_W_per_m_K": 46, "conductivity_by_axis_W_per_m_K": {"a": 94, "b": 6.4, "c": 38}, "isotopically_pure_conductivity_W_per_m_K": 46, "conductivity_in_100_nm_grains_W_per_m_K": 23, "lattice_thermal_diffusivity_mm2_per_s": 27, "isochoric_heat_capacity_MJ_per_m3_K": 1.75, "heat_carriers": {"median_free_path_nm": 100, "median_speed_km_per_s": 3.4, "median_lifetime_ps": 23, "percent_of_heat_capacity_that_carries_half_the_heat": 4.2}, "heat_carriers_along_the_best_direction": {"median_speed_km_per_s": 3.5, "median_lifetime_ps": 23, "percent_of_heat_capacity_that_carries_half_the_heat": 2.9}, "heat_carriers_along_the_worst_direction": {"median_speed_km_per_s": 2.1, "median_lifetime_ps": 32, "percent_of_heat_capacity_that_carries_half_the_heat": 0.4}, "frequency_below_which_heat_is_carried_cm-1": {"50%": 97, "90%": 210}, "percent_of_heat_by_frequency_cm-1": {"0 to 25": 5, "25 to 50": 14, "50 to 75": 18, "75 to 100": 15, "100 to 125": 14, "125 to 150": 8, "150 to 175": 6, "175 to 200": 7, "200 to 225": 5, "225 to 250": 3, "over 250": 4}, "percent_of_heat_by_branch": {"1": 23, "2": 24, "3": 31, "4": 8, "5": 8, "6": 3, "7 to 12": 3}, "modes_that_carry_the_most_heat": [{"branch": 2, "at": "q = (0, 1/7, 1/15)", "equivalent_wavevectors": 4, "frequency_cm-1": 24, "speed_km_per_s": 4.5, "lifetime_ps": 360, "percent_of_heat": 1.5}, {"branch": 2, "at": "q = (0, 0, 1/15)", "equivalent_wavevectors": 2, "frequency_cm-1": 24, "speed_km_per_s": 4.6, "lifetime_ps": 540, "percent_of_heat": 1.5}, {"branch": 3, "at": "q = (1/19, 1/7, 1/15)", "equivalent_wavevectors": 8, "frequency_cm-1": 58, "speed_km_per_s": 7.9, "lifetime_ps": 45, "percent_of_heat": 1.1}, {"branch": 3, "at": "q = (1/19, 1/7, 0)", "equivalent_wavevectors": 4, "frequency_cm-1": 48, "speed_km_per_s": 8.4, "lifetime_ps": 60, "percent_of_heat": 0.9}, {"branch": 2, "at": "q = (1/19, 1/7, 1/15)", "equivalent_wavevectors": 8, "frequency_cm-1": 27, "speed_km_per_s": 3.6, "lifetime_ps": 160, "percent_of_heat": 0.8}, {"branch": 3, "at": "q = (1/19, 2/7, 1/15)", "equivalent_wavevectors": 8, "frequency_cm-1": 60, "speed_km_per_s": 7.5, "lifetime_ps": 42, "percent_of_heat": 0.8}, {"branch": 2, "at": "q = (1/19, 0, 1/15)", "equivalent_wavevectors": 4, "frequency_cm-1": 26, "speed_km_per_s": 3.8, "lifetime_ps": 210, "percent_of_heat": 0.7}, {"branch": 3, "at": "q = (2/19, 1/7, 1/15)", "equivalent_wavevectors": 8, "frequency_cm-1": 97, "speed_km_per_s": 7.5, "lifetime_ps": 37, "percent_of_heat": 0.7}], "heat_capacity_weighted_anharmonic_linewidth_percent_of_frequency": 0.34, "cubic_forces_at_classical_thermal_displacements_percent_of_harmonic": 14, "four_phonon_percent_of_heat_carrying_phonons_scattering": 10, "tunnelling_percent_of_conductivity": 0}, "measured": ["The measured thermal conductivity of the lattice is 83 W/(m K), along a, at 300 K, by beam-offset time-domain thermoreflectance, on single crystals (Sun et al., arXiv:1606.05984, 2016). In this crystal's measurements the axes have been renamed where needed, so that a, b and c should be those of about 3.32, 10.48 and 4.38 Å. The papers and the calculated cell may name them otherwise.", "The measured thermal conductivity of the lattice is 6.5 W/(m K), along b, through the layers, at 300 K, by time-domain thermoreflectance, on single crystals (Sun et al., arXiv:1606.05984, 2016). In this crystal's measurements the axes have been renamed where needed, so that a, b and c should be those of about 3.32, 10.48 and 4.38 Å. The papers and the calculated cell may name them otherwise.", "The measured thermal conductivity of the lattice is 28 ± 5 W/(m K), along c, at 300 K, by beam-offset time-domain thermoreflectance, on single crystals (Sun et al., arXiv:1606.05984, 2016). In this crystal's measurements the axes have been renamed where needed, so that a, b and c should be those of about 3.32, 10.48 and 4.38 Å. The papers and the calculated cell may name them otherwise.", "Defects scatter too, so a real sample's value tends to lie below a perfect crystal's.", "Measured: thermal conductivity 12.1 W/(m K) (black (orthorhombic), polycrystal, 300 K, recommended value, heat flow approximately in the a-b plane of the crystallites).", "Measured: thermal conductivity 13.2 W/(m K) (black, polycrystal, 273 K).", "Measured: thermal conductivity 28 W/(m K) (along c, 300 K, beam-offset time-domain thermoreflectance).", "Measured: thermal conductivity 0.132 W/(cm K), or 13.2 W/(m K) (black, polycrystal, 273.2 K).", "Measured: thermal conductivity 12 W/(m K) (black, polycrystal, 300 K)."], "structure": {"cell": {"a": 3.302, "b": 10.695, "c": 4.467}, "sites": [["P", "8f", 0, 0.0991, 0.0851]], "relaxed_in": "r²SCAN+rVV10", "starting_structure": "a measured one from the Crystallography Open Database"}, "ground_state": {"method": "r²SCAN+rVV10", "program": "dft", "energy_above_hull_meV_per_atom": 0, "magnetic_order": "none"}, "notes_on_the_results": {"notes": ["In r²SCAN+rVV10 the crystal has no gap, or one of under 0.1 eV. Heat that electrons carry, which is most of a good metal's, is left out, and so is their scattering of phonons. In our test, InAs, InSb and black phosphorus, whose calculated gaps are under 0.1 eV, came within 13% of their measured conductivities. Cu, TiC and θ-TaN came within 15% of the lattice's part in published calculations that have that scattering, but W was 4 times as high. Al was about 2 to 3.5 times as high as published even without it.", "The conductivity would be 19% higher without four-phonon scattering, and 18% lower in the relaxation-time approximation.", "Our own correction for the longest sound waves, which phono3py's mesh samples poorly, gives 4% of the conductivity.", "In its harmonic spectrum, by frozen waves, a mode at Γ or on the zone's boundary is too soft, beside the calculation's noise, to be sure of its frequency or that it's real.", "The remaining notes are on the crystal's structure and ground state.", "The ground state's bands, in r²SCAN+rVV10, touch or overlap only slightly, and that functional can close a real gap."]}, "run_times": {"this_property": ["Drawing of randomly displaced supercells: 1 s on 4 vCPUs (AMD EPYC).", "r²SCAN+rVV10 single point, 132 runs: from 7 s (16 atoms, 60 k-points) to 54 s (32 atoms, 36 k-points) on 16 vCPUs, summing to 41 min.", "phono3py and FourPhonon, phonon Boltzmann transport with three-phonon scattering and randomly sampled four-phonon processes, after a fit of force constants to given forces (4 atoms, 3,990 three-phonon q-points): 6.8 min on 16 vCPUs (Intel Xeon).", "Together these used 13 vCPU-hours."]}}